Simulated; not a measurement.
{"property": "how strain changes a point defect's energies", "host": "bcc W", "formula": "W", "defect": "Ta on a site of W", "symbol": "Ta_W", "method": "Plane-wave PAW DFT, in a supercell of 128 sites with 6×6×6 k-points, Methfessel–Paxton smearing of 0.2 eV and the defect's own symmetry, at 0 K and without vibrations, dispersion or spin–orbit coupling. It started on that site and was rattled and relaxed, and no other site was searched. PBEsol relaxed the atoms to 0.005 eV/Å without strain, and to 0.01 at each strain of the series. r²SCAN and RPBE each moved the atoms again, without strain. Each method has its own lattice and elastic constants, and its cutoff's middle is 390 eV in PBEsol, 450 eV in r²SCAN and 390 eV in RPBE. Each relaxed cell was searched for lower electronic states of that symmetry. A strained one starts from the unstrained structure and magnetic order, so another form may come lower under strain. Dipoles come from the stress less the perfect supercell's, averaged over the defect's own symmetry.", "known_error": "On about 4×4×4 k-points the main method (PBEsol, or RPBE in Fe, Co and Ni) missed 63 measured volumes of solutes and vacancies in elemental metals by just over 25% of their mean size on average, with every clear sign right, which narrowly fails a mark that was set beforehand. It was worst in iron and for both vacancies that were checked, whose contractions came out about twice the measured ones. No compound was checked. The series' departures from straight lines depend on the k-mesh, and are unsure.", "definitions": "Strain and stress are positive in tension. The conventional cell's a lies along x and its b in the plane of x and y, and tensors are listed as xx, yy, zz, yz, xz and xy. The elastic dipole is minus the formation energy's slope in the strain, with the atoms' chemical potentials fixed. The relaxation volume is that energy's slope in the pressure, where 1 Å³ is 6.24 meV/GPa. It's the crystal's change of volume at a fixed number of sites. An atom's listed neighbours are only its nearest, and may leave out bonds that are over about a tenth longer. Under biaxial strain the crystal is a film on the named plane with a free face, and under uniaxial stress a bar along the named direction with free sides, both by linear elasticity.", "notes": [], "host_crystal": {"space_group": "Im-3m", "a_b_c_Å": {"PBEsol": [3.154, 3.154, 3.154], "r²SCAN": [3.169, 3.169, 3.169], "RPBE": [3.197, 3.197, 3.197]}, "volume_per_atom_Å3": {"PBEsol": 15.69, "r²SCAN": 15.91, "RPBE": 16.34}, "bulk_modulus_GPa": {"PBEsol": 322, "r²SCAN": 319, "RPBE": 293}, "elastic_constants_in_PBEsol_GPa": {"C11": 549, "C12": 209, "C44": 149}}, "structure_in_PBEsol": {"point_group_within_0.04_Å": "m-3m", "in_words": "One Ta has 8 W at 2.75 Å, and lies on a site of W, which in the perfect crystal has 8 neighbours at a mean 2.73 Å.", "nearest_atoms_Å": ["Ta 0.00 0.00 0.00", "W 1.59 1.59 -1.59", "W -1.59 -1.59 1.59", "W -1.59 -1.59 -1.59", "W -1.59 1.59 -1.59", "W 1.59 1.59 1.59", "W 1.59 -1.59 -1.59", "W 1.59 -1.59 1.59", "W -1.59 1.59 1.59"]}, "Bader_charges_and_volumes_in_PBEsol": "Ta +0.68 e and 13.9 Å³", "elastic_dipole_eV": {"PBEsol": [3.1, 3.1, 3.1, 0.0, 0.0, 0.0], "r²SCAN": [3.2, 3.2, 3.2, 0.0, 0.0, 0.0], "RPBE": [3.2, 3.2, 3.2, 0.0, 0.0, 0.0]}, "relaxation_volume_Å3": {"PBEsol": 1.6, "r²SCAN": 1.6, "RPBE": 1.7}, "slopes_of_the_formation_energy": {"meV_per_%_of_biaxial_strain": {"(1 1 0)": {"PBEsol": -37, "r²SCAN": -38, "RPBE": -38}}, "meV_per_%_of_strain_under_uniaxial_stress": {"[1 0 0]": {"PBEsol": -14, "r²SCAN": -15, "RPBE": -14}}}, "agreement_of_the_methods": "Each of the defect's volumes and slopes has 3 methods. Of the 3 that aren't close to zero, they agree on every sign, and their range is a median 8% of the largest size.", "series_in_PBEsol": {"hydrostatic_pressure": {"volume_change_%": [-1.5, 0.0, 1.5], "pressure_GPa": [5.0, 0.0, -4.67], "defect": {"change_in_formation_energy_meV": [47, 0, -47], "mean_distance_from_Ta_to_its_8_nearest_W_Å": [2.734, 2.747, 2.762]}}, "biaxial_strain_on_(1 1 0)": {"strain_%": [-2.0, -1.0, 0.0, 1.0, 2.0], "stress_GPa": [-12.59, -5.97, 0.0, 5.35, 10.14], "volume_change_per_unit_strain": 1.17, "defect": {"change_in_formation_energy_meV": [72, 36, 0, -38, -75], "mean_distance_from_Ta_to_its_8_nearest_W_Å": [2.725, 2.736, 2.747, 2.759, 2.77]}}, "uniaxial_stress_along_[1 0 0]": {"strain_%": [-1.0, 0.0, 1.0], "stress_GPa": [-4.45, 0.0, 4.21], "volume_change_per_unit_strain": 0.45, "defect": {"change_in_formation_energy_meV": [15, 0, -13], "mean_distance_from_Ta_to_its_8_nearest_W_Å": [2.743, 2.747, 2.752]}}}, "run_times": ["PBEsol relaxation, in the DFT code (128 atoms): 78 s on 32 vCPUs (Intel Xeon).", "PBEsol relaxation and search for lower states of the perfect supercell, in the DFT code (128 atoms): 66 s on 32 vCPUs (AMD EPYC).", "PBEsol relaxation and search for lower states, in the DFT code (128 atoms): 498 s on 32 vCPUs (Intel Xeon).", "PBEsol relaxations and searches for lower states under strain of the perfect supercell, in the DFT code, 3 runs (128 atoms): 230 to 774 s each on 32 vCPUs (AMD EPYC).", "PBEsol relaxations and searches for lower states under strain, in the DFT code, 3 runs (128 atoms): 843 to 1,648 s each on 32 vCPUs (AMD EPYC, Intel Xeon).", "PBEsol relaxations and searches for lower states under strain, in the DFT code, in which at least one calculation stopped for want of memory (128 atoms): 1,081 s on 32 vCPUs (AMD EPYC).", "r²SCAN relaxation and search for lower states of the perfect supercell, in the DFT code (128 atoms): 96 s on 32 vCPUs (AMD EPYC).", "r²SCAN relaxation and search for lower states, in the DFT code (128 atoms): 581 s on 32 vCPUs (Intel Xeon).", "RPBE relaxation and search for lower states of the perfect supercell, in the DFT code (128 atoms): 68 s on 32 vCPUs (AMD EPYC).", "RPBE relaxation and search for lower states, in the DFT code (128 atoms): 396 s on 32 vCPUs (Intel Xeon)."]}